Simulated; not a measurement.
{"formula": "Fr3IrF6", "space_group": "C2/m", "property": "electric field gradients and quadrupole couplings", "method": {"name": "r²SCAN", "program": "dft", "known_error": "These runs use's own PAW data, which differ from the ground state's."}, "notes": ["The gradients are for atoms at rest. Vzz is the tensor's principal value of largest size. A coupling is the size of eQVzz/h, for the isotope's tabulated quadrupole moment Q (Stone, IAEA, INDC(NDS)-0833, 2021). A site's number counts its element's sites in the structure's order.", "Spin–orbit coupling is left out, which can move the gradients at and beside Ir. In our tests it moved some heavy elements' by next to nothing, and Bi's in Bi₂Se₃ by over half.", "We haven't compared a gradient at Fr1 and Fr2 with measurement, so the known error doesn't cover it.", "The remaining notes are on the crystal's structure and ground state.", "Nearly all the compounds of Fr from which the hull is built are copies of like elements' compounds, so a missing competing phase is likelier than usual.", "In our tests on compounds of Rh, Ir, Pd, Pt or Au with oxygen or a halogen, the gap in r²SCAN was typically 30 to 50% narrower than HSE06's, which may itself be too wide.", "With spin–orbit coupling a gap in r²SCAN is usually too narrow, so it needn't be nearer the real one than the gap without."], "caution": "The crystal's structure or ground state is in some doubt; see the notes after the results.", "structure": {"cell": {"a": 11.642, "b": 6.651, "c": 7.079, "beta": 123.76}, "sites": [["Fr", "2a", 0, 0, 0], ["Fr", "4i", 0.2395, 0, 0.7335], ["Ir", "2d", 0, 0.5, 0.5], ["F", "4i", 0.2998, 0, 0.2348], ["F", "8j", 0.0387, 0.2863, 0.3394]], "relaxed_in": "r²SCAN", "starting_structure": "a guess, made by putting other elements into another crystal's structure, with its cell estimated from like compounds, by learned potentials and a fit to DFT's volumes"}, "values": {"sites": {"Fr1": {"Vzz_1e21_V_per_m2": -11.7, "asymmetry": 0.38}, "Fr2": {"Vzz_1e21_V_per_m2": 4.29, "asymmetry": 0.62}, "Ir": {"Vzz_1e21_V_per_m2": -0.7, "asymmetry": 0.31, "Vzz_axis": "at 40° to its shortest bond (to F)", "isotope": "191Ir", "quadrupole_coupling_size_MHz": 13.7, "highest_NQR_line_MHz": 6.97}, "F1": {"Vzz_1e21_V_per_m2": 14.1, "asymmetry": 0.04}, "F2": {"Vzz_1e21_V_per_m2": 13.9, "asymmetry": 0.02}}}, "ground_state": {"method": "r²SCAN", "program": "dft", "energy_above_hull_meV_per_atom": 11, "magnetic_order": "none"}, "notes_on_the_results": {"notes": ["By Löwdin's projections in the DFT code, Ir's d orbitals hold 7.15 electrons, and dxy + dx²−y² − (dxz + dyz)/2 − dz² is −0.03, with z along the axis of Vzz. These counts move charge from anions to cations, so they compare only between sites with like neighbours, and to about 0.03 electron. A positive imbalance makes Vzz more positive, but uneven p orbitals, which aren't counted, often outweigh it.", "The gradient at Ir is less sure than the known error says.", "The remaining notes are on the crystal's structure and ground state.", "Started from a learned potential's guess instead, DFT relaxes the crystal into another form, with space group R-3m and 23.65 Å³ per atom, which is 3 meV per atom lower."]}, "run_times": {"this_property": ["r²SCAN single point with electric field gradients (10 atoms, 180 k-points): 31 s on 4 vCPUs (Intel Xeon).", "r²SCAN single point (10 atoms, 180 k-points): 55 s on 4 vCPUs (Intel Xeon).", "Together these used 5.7 vCPU-minutes."]}}